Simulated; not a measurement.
{"formula": "Ca2CrN2", "space_group": "C2/m", "property": "magnetic ordering temperature, exchange couplings and magnons", "method": {"name": "r²SCAN linear response, with a classical Monte Carlo", "program": "The DFT code and UppASD 6.0.2"}, "notes": ["The spins are turned slightly, with all the electrons free to relax, and the energy is mapped on E = −Σ J e·e over pairs of unit vectors, so a positive J favours parallel spins.", "The Curie–Weiss temperature is much rougher than an ordering temperature, and can have the wrong sign where couplings compete.", "A coupling's neighbours are the number of such pairs that an atom of its first site has, on average.", "The remaining notes are on the crystal's structure and ground state.", "r²SCAN can give a metal moments that are too large, or that the real one lacks, and can choose the wrong order.", "r²SCAN puts the magnetic metals Cr, Fe and Co too low in energy beside many of their compounds, so this crystal's energy above the hull may be too high."], "caution": "Some of these results are doubtful; see the notes after them.", "values": {"neel_temperature_K": 69, "mean_field_temperature_K": 379, "curie_weiss_temperature_K": -122, "model_keeps_the_order": true, "magnon_bandwidth_meV": 152, "fastest_magnon_speed_km_per_s": 42, "slowest_magnon_speed_km_per_s": 26, "mean_spins_with_what_they_induce_μB": {"Cr": 0.81}, "chief_couplings": [{"pair": "Cr–Cr", "distance_Å": 2.55, "neighbours": 1, "spins": "opposed", "J_meV": -86.0}, {"pair": "Cr–Cr", "distance_Å": 4.46, "neighbours": 2, "spins": "opposed", "J_meV": 5.3}, {"pair": "Cr–Cr", "distance_Å": 5.0, "neighbours": 2, "spins": "parallel", "J_meV": 3.5}, {"pair": "Cr–Cr", "distance_Å": 5.61, "neighbours": 2, "spins": "opposed", "J_meV": 2.0}, {"pair": "Cr–Cr", "distance_Å": 6.0, "neighbours": 4, "spins": "parallel", "J_meV": 5.2}, {"pair": "Cr–Cr", "distance_Å": 6.53, "neighbours": 2, "spins": "parallel", "J_meV": 2.0}]}, "structure": {"cell": {"a": 10.91, "b": 5.001, "c": 6.526, "beta": 119.14}, "sites": [["Ca", "4i", 0.0317, 0, 0.2732], ["Ca", "4i", 0.3226, 0, 0.8818], ["Cr", "4i", 0.3671, 0, 0.3704], ["N", "4i", 0.1951, 0, 0.1331], ["N", "4i", 0.4894, 0, 0.7057]], "relaxed_in": "r²SCAN", "starting_structure": "a calculated one from the Alexandria database"}, "ground_state": {"method": "r²SCAN", "program": "dft", "energy_above_hull_meV_per_atom": 117, "magnetic_order": "antiferromagnetic"}, "notes_on_the_results": {"notes": ["In this calculation it is a metal.", "All of one atom's couplings add up to: Cr +98.0 meV. In such a sum each counts as positive where it favours this order. The model fades them out between 12 and 24 Å, and each sum is of the faded ones, though the chief couplings are given whole. In the model, parallel spins lie 65 meV per spin above this order, with the structure held.", "In the model this order is stable against every small turn, so no spiral, canting or other order lies lower.", "Moments this small change their size as they turn, which the model leaves out, so the temperatures may be wrong by a factor of two or more.", "The magnons are from linear spin-wave theory without anisotropy. The higher magnons would be broadened by the electrons' spin flips. The model holds these small moments at a fixed size, so its magnons may be far off.", "The response is on a k-mesh of 576 points, with a smearing of 0.1 eV.", "A metal's distant couplings converge slowly. In our test on 142 metals of up to 16 atoms, by the force theorem, a k-mesh 1.5 times as fine, with the couplings faded out by 36 Å, changed the mean-field temperature by a median 1%. It changed those stiffnesses and magnon speeds that we would give as values by a median 3%, and one in ten by over 14%, and it reversed the order's stability against small turns in 9 of the metals.", "The remaining notes are on the crystal's structure and ground state.", "The ground state's bands, in r²SCAN, touch or overlap only slightly, and that functional can close a real gap."]}, "run_times": {"this_property": ["r²SCAN single point (10 atoms, 96 k-points, spin-polarised, light settings): 12 s on 4 vCPUs (AMD EPYC).", "r²SCAN single point with exchange couplings (10 atoms, 576 k-points, spin-polarised): 18 min on 8 vCPUs (Intel Xeon).", "UppASD, classical Heisenberg Monte Carlo temperature scan with the model's ground state and spin waves (2 spins and 745 couplings per cell, supercells of some thousands of spins): 9.6 min on 2 vCPUs (AMD EPYC).", "Together these used 2.7 vCPU-hours."]}}